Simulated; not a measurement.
{"formula": "Sr2RhPd4Sb3", "space_group": "P-4m2", "property": "optical response and colour of a metal", "method": {"name": "r²SCAN", "program": "dft", "known_error": "In our tests on 21 metals, its reflectance near 633 nm missed the measured one by 4 percentage points in the median, but by 19 to 28 in copper, TiN and AuAl₂, and in an earlier test by 38 in VN."}, "notes": ["The spectrum is that of independent particles, without local fields or spin–orbit coupling. The free electrons' damping isn't calculated, but taken as 0.1 eV. The transitions between bands are smeared by 0.1 eV, and their lifetimes, which would smooth peaks and dips, are left out.", "A reflectance is a flat surface's at normal incidence, and the colour is that of its mirror reflection in daylight. They and ε are means over polarisations. The film is free-standing and has that mean ε, and the sunlight is AM1.5G. The sphere is far smaller than the wavelength, and a value for a range is a mean over photon energy. The dip is the lowest clear local minimum from 390 to 750 nm, and its place is only rough.", "The lowest plasmon is taken as the first energy at which ε₁ rises through zero with an ε₂ under 2, or under 5 if that zero is sharp. The strongest peak of energy loss can lie far higher. Over 8 eV ε₁ often grazes zero, so the plasmon can be many eV wide, and another zero could have counted. Its energy hasn't been tested against measurement."], "values": {"unscreened_plasma_energy_of_free_electrons_eV": 3.75, "least_unscreened_plasma_energy_over_polarisations_eV": 2.19, "polarisation_of_plasmon_and_onset": "across c", "lowest_plasmon_eV": 13.03, "interband_onset_eV": null, "reflectance_percent": {"450 nm": 32, "550 nm": 52, "633 nm": 60, "650 nm": 61}, "permittivity_at_633_nm": {"ε1": -7.3, "ε2": 11}, "dip_in_reflectance": {"wavelength_nm": 440, "reflectance_percent": 29}, "interband_ε2": {"0.5 eV": 64, "0.75 eV": 30, "1 eV": 22, "1.25 eV": 21, "1.5 eV": 18, "2 eV": 11, "3 eV": 7.5, "5 eV": 5.9}, "plasmonic_quality_−ε1/ε2_at_633_nm": 0.64, "colour_CIELAB": {"L*": 77, "a*": 0, "b*": 21, "C*": 21}, "sunlight_absorbed_by_an_opaque_piece_percent": 42, "daylight_through_a_10_nm_film_percent": 45, "width_of_hyperbolic_range_eV": 0.0, "absorption_of_a_small_sphere_in_water_um2_per_um3": {"400 to 700 nm": 29, "700 to 1350 nm": 7.4}, "mean_interband_ε2_from_800_to_2500_nm": 28}, "structure": {"cell": {"a": 4.436, "c": 11.192}, "sites": [["Sr", "2g", 0, 0.5, 0.2411], ["Rh", "1a", 0, 0, 0], ["Pd", "1c", 0.5, 0.5, 0.5], ["Pd", "1d", 0, 0, 0.5], ["Pd", "2g", 0, 0.5, 0.8643], ["Sb", "1b", 0.5, 0.5, 0], ["Sb", "2g", 0, 0.5, 0.6317]], "relaxed_in": "r²SCAN", "starting_structure": "a calculated one from the Alexandria database"}, "ground_state": {"method": "r²SCAN", "program": "dft", "energy_above_hull_meV_per_atom": 113, "magnetic_order": "none"}, "notes_on_the_results": {"notes": ["The free electrons' plasma energy is 3.75 eV (4.3 across c and 2.2 along c). The plasmon is given for light polarised across c, where the crystal conducts best. That polarisation's ε₁ first rises through zero at 2.57 eV, but with an ε₂ of 6.2 that is too damped to count as a plasmon. The lowest zero that is sharp, or has little loss, is the plasmon at 13.03 eV. By axis, the lowest plasmons are: none under 8 eV (a zero at 2.57 eV is too damped) across c and 2.84 eV (a zero at 0.11 eV is too damped) along c.", "Up to 8 eV, the mean ε₂ of the transitions between bands has a local peak of 7.7 at 3.1 eV. For light polarised across c, the ε₂ of the transitions between bands is already over 1 at 0.3 eV, the lowest energy that is looked at, so no onset is given. A clear window, in which it stays under 1 just above the plasmon, is looked for only where the plasmon lies under 5 eV.", "At 633 nm, by axis, ε is −5.5 + 9.7i across c and −11 + 15i along c. Depending on the polarisation, it reflects 57% across c and 67% along c, a contrast of 10 points.", "Between 0.5 and 5 eV, a small sphere of it in water absorbs with its most prominent peak at 2.63 eV, where its cross-section for each volume is 42 μm² per μm³ and ε is −3.2 + 4.5i for the polarisation that absorbs most. By 5 eV that cross-section has risen further, to 55. The sphere's plasmon needs ε₁ near −3.5 and a small ε₂.", "From 5.69 eV to 6.93 eV, ε₁ is negative for one polarisation and positive for another, and that is the widest of several such stretches. But to count as hyperbolic it has to be larger in size than ε₂ in both, and no such range is 0.05 eV wide. Within that stretch it comes nearest at 6.68 eV, where ε is 0.54 + 3.9i across c and −0.54 + 4.3i along c."]}, "run_times": {"this_property": ["r²SCAN single point with independent-particle optics (10 atoms, 294 k-points, 147-point k-mesh for the optics, 179 bands, k·p interpolation between the k-points): 95 s on 4 vCPUs (AMD EPYC)."]}}